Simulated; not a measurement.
{"formula": "Tl3Bi2NpTe6", "space_group": "C2/m", "property": "refractive index and optical absorption", "method": {"name": "r²SCAN+rVV10 by independent particles, moved to HSE06's gap, without excitons, local fields, phonons or spin–orbit coupling", "program": "dft", "known_error": "In our test on PbTe, whose gap spin–orbit coupling nearly closes, this method falsely made it a solar cell of 28% efficiency."}, "notes": ["Spin–orbit coupling, which is left out, splits a partly filled f shell, and may change the gap and this spectrum markedly.", "The onsets share the error of HSE06's gap. We have no test on such magnets, and in our tests on four magnetic dioxides of actinides HSE06 missed the measured gap by 0.3 eV on average.", "The remaining notes are on the crystal's structure and ground state.", "A partly filled 5f shell has several states in r²SCAN, and a calculation can end in one that is up to 0.1 eV per atom above the lowest, with another gap and another ranking of the magnetic orders.", "The ground state's moments on neptunium are the spins alone, without the orbital moments that spin–orbit coupling brings. The real moments on neptunium, and their order, may be quite different, or they may vanish.", "The ground state's band edges weren't searched for again with spin–orbit coupling, so its gap with that may be too wide. The ground state's two gaps alone don't show whether spin–orbit coupling has inverted the bands.", "With moments on an open 5f shell, the gap in r²SCAN+rVV10 was typically one to two thirds of HSE06's in our tests, both without spin–orbit coupling, which may narrow them.", "With spin–orbit coupling a gap in r²SCAN+rVV10 is usually too narrow, unless the bands are inverted, so it needn't be nearer the real one than the gap without.", "r²SCAN+rVV10 can choose the wrong magnetic order, or give one to a crystal that really has none."], "caution": "Some of these results are doubtful; see the notes after them.", "values": {"refractive_index_at_long_wavelengths": 3.97, "electronic_permittivity": 15.7, "refractive_index_at_589_nm": 5.58, "refractive_index_at_589_nm_by_polarisation": {"at 29° from a": 5.49, "at 14° from b": 5.51, "at 9° from c": 5.73}, "birefringence_at_long_wavelengths": 0.062, "birefringence_at_589_nm": 0.245, "abbe_number": null, "onset_of_direct_absorption_at_1_per_μm_eV": 1.4, "onset_above_band_gap_eV": 0.4, "onset_of_direct_absorption_at_10_per_μm_eV": 1.8, "direct_absorption_at_589_nm_per_μm": 31, "efficiency_of_an_ideal_solar_cell_0.5_μm_thick_by_direct_absorption_percent": 21.5}, "structure": {"cell": {"a": 7.819, "b": 13.542, "c": 8.391, "beta": 108.13}, "sites": [["Tl", "2a", 0, 0, 0], ["Tl", "4g", 0, 0.3345, 0], ["Bi", "4h", 0, 0.1663, 0.5], ["Np", "2d", 0, 0.5, 0.5], ["Te", "4i", 0.2396, 0, 0.7223], ["Te", "8j", 0.2423, 0.3328, 0.7246]], "relaxed_in": "r²SCAN+rVV10", "starting_structure": "a calculated one from the Alexandria database"}, "ground_state": {"method": "r²SCAN+rVV10", "program": "dft", "energy_above_hull_meV_per_atom": 8, "magnetic_order": "antiferromagnetic", "kind_of_order_is_decided_in_this_method": false}, "notes_on_the_results": {"notes": ["Spin–orbit coupling takes much of r²SCAN+rVV10's gap, so this spectrum, which lacks it, may be far from the real one.", "Every transition is moved up by 0.26 eV, which makes the least direct gap 1.18 eV, as in HSE06. The band gap in HSE06 is 1.00 eV, and without phonons nothing is absorbed between the two.", "The transition across r²SCAN+rVV10's least direct gap is forbidden or nearly so: its Kane energy 2|p|²/m is under 0.01 eV. The first transition at that point whose mean Kane energy is 1 eV or more lies 0.58 eV higher.", "Some polarisation reaches 1 per μm at 1.35 eV, and at 1.52 eV all of them do, a spread of 0.17 eV. The first polarisation lies at 48° from c and the last at 17° from a, 78° apart.", "Up to 8 eV, the mean ε₂, smoothed by 0.1 eV, has a peak of 38 at 2.7 eV.", "Light of 589 nm lies above the direct gap, so the index there is the real part of a complex one, which we haven't tested and which can change fast with the wavelength. The mean index rises by 0.1818 from 656 to 486 nm, for an Abbe number of 25.2, which doesn't count, since the crystal absorbs at or near those wavelengths.", "Sunlight (AM1.5G) offers 48.2 mA/cm² above the band gap of 1.00 eV, of which a film 500 nm thick on a mirror, with no reflection at its front, absorbs 33.4 by direct transitions. With only the radiative loss of a perfect absorber with that gap, a film's efficiency would be 21.5%.", "In a magnet one shift for all transitions is crude, and those within an ion's own shell, which colour many such crystals, are missing. With Tl, Bi and Np, spin–orbit coupling could lower the edge by anything from almost nothing to about 1.2 eV, and no value from this spectrum is corrected for that. If p, d or f levels of Tl, Bi, Np and Te form a band edge, spin–orbit coupling mixes them, which can brighten a weak or forbidden transition, though not one that parity forbids, and can shrink the spread between polarisations. r²SCAN+rVV10 misplaces the f levels of Np, so the transitions from or to them are unreliable.", "The remaining notes are on the crystal's structure and ground state.", "Its orders lie further apart than couplings of spins could put them, mostly by their fillings of the 5f orbitals, so the order is in doubt."]}, "run_times": {"this_property": ["HSE06 single point with band energies, 2 runs (24 atoms, 12 k-points, bands at 7 k-points, spin-polarised): 45 to 61 min each on 32 vCPUs (Intel Xeon).", "PBEsol+U single point, 2 runs (24 atoms, 4 k-points, spin-polarised): 52 s to 12 min each on 4 vCPUs (Intel Xeon).", "PBEsol+U search for the lowest filling of the orbitals (24 atoms, 4 k-points, spin-polarised, light settings): 12 min on 4 vCPUs (Intel Xeon).", "r²SCAN+rVV10 single point with independent-particle optics, with its SCF unconverged (24 atoms, 60 k-points, 167 empty bands, spin-polarised): 7.0 min on 16 vCPUs (AMD EPYC).", "r²SCAN+rVV10 single point with independent-particle optics (24 atoms, 60 k-points, 167 empty bands, k·p interpolation between the k-points, spin-polarised): 1.7 h on 16 vCPUs (Intel Xeon).", "r²SCAN+rVV10 single point with independent-particle optics (24 atoms, 60 k-points, 1 k-point for the optics, 64 empty bands, spin-polarised): 12 min on 32 vCPUs (Intel Xeon).", "Together these used 95 vCPU-hours."]}}